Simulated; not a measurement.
{"formula": "CePdCd", "space_group": "P-62m", "property": "electric field gradients and quadrupole couplings", "method": {"name": "r²SCAN", "program": "dft", "known_error": "In our tests on 74 crystals, none a known magnet or with a U, 83 quadrupole couplings lay typically 10% from the measured ones, but small ones can be far off, and in four salts with nearly degenerate d orbitals Fe's Mössbauer splittings were mostly 1.6 to 3 times too large."}, "notes": ["Spin–orbit coupling is left out, which can move the gradients at and beside Ce. In our tests it moved some heavy elements' by next to nothing, and Bi's in Bi₂Se₃ by over half.", "The gradients are those of the magnetic state, whose order, uneven filling of the orbitals or slight distortion can give a site a gradient or an asymmetry that the structure's symmetry forbids. An NQR line leaves out the hyperfine field of that order, which would split it.", "The remaining notes are on the crystal's structure and ground state.", "r²SCAN leaves the 4f electron of trivalent Ce at the Fermi level, which can make an insulator a metal. A partly filled 4f shell has several states in r²SCAN, and a calculation can end in one that is up to 0.1 eV per atom above the lowest.", "r²SCAN can give a metal moments that are too large, or that the real one lacks, and can choose the wrong order."], "caution": "Some of these results are doubtful; see the notes after them.", "structure": {"cell": {"a": 7.72, "c": 4.055}, "sites": [["Ce", "3f", 0.4099, 0, 0], ["Pd", "1a", 0, 0, 0], ["Pd", "2d", "1/3", "2/3", 0.5], ["Cd", "3g", 0.7522, 0, 0.5]], "relaxed_in": "r²SCAN", "starting_structure": "a calculated one from the Materials Project"}, "values": {"sites": null}, "ground_state": {"method": "r²SCAN", "program": "dft", "energy_above_hull_meV_per_atom": 0, "magnetic_order": "ferromagnetic", "kind_of_order_is_decided_in_this_method": false}, "notes_on_the_results": {"notes": ["The gradients are for atoms at rest. Vzz is the tensor's principal value of largest size, in 10²¹ V/m², and η its asymmetry. C_Q is the size of eQVzz/h, for ¹⁰⁵Pd, which has spin 5/2 and Q = +660 mb (Stone, IAEA, INDC(NDS)-0833, 2021). A site's number counts its element's sites in the structure's order. None is given as a value, since a gradient at Pd didn't settle.", "The gradient at Pd1 didn't settle, since its Vzz of about −0.29 changes by 0.15 on a coarser mesh of k-points.", "At Pd2, Vzz = +12.2 along c and η = 0.01, so ¹⁰⁵Pd has C_Q = 194 MHz and its highest NQR line at 58.3 MHz.", "By Löwdin's projections, Pd2's d orbitals hold 9.34 electrons, and dxy + dx²−y² − (dxz + dyz)/2 − dz² is +0.03, with z along the axis of Vzz. These counts move charge from anions to cations, so they compare only between sites with like neighbours, and to about 0.03 electron. A positive imbalance makes Vzz more positive, but uneven p orbitals, which aren't counted, often outweigh it.", "Vzz at other sites: Ce +2.65, Cd −2.22. Vzz at Ce is unsure, since the f shell may be partly filled, and this calculation can't be relied on for which of its orbitals are filled.", "At another element's site that isn't called unsure, a coarser mesh of k-points may change the gradient by up to a quarter, or by 0.04 × 10²¹ V/m² where it is small.", "The remaining notes are on the crystal's structure and ground state.", "The magnetic order is undecided, since the lowest states are too close to rank with confidence."]}, "run_times": {"this_property": ["r²SCAN single point with electric field gradients, with its SCF unconverged, 6 runs (18 atoms, spin-polarised): from 19 min (224 k-points) to 1.9 h (448 k-points) on 16 vCPUs (AMD EPYC), summing to 4.8 h.", "r²SCAN single point with electric field gradients, 3 runs (18 atoms, spin-polarised): from 76 min (224 k-points) to 2.2 h (448 k-points) on 32 vCPUs (Intel Xeon), summing to 5.1 h.", "r²SCAN single point, with its SCF unconverged (18 atoms, 224 k-points, spin-polarised): 17 min on 16 vCPUs (AMD EPYC).", "r²SCAN single point (18 atoms, 224 k-points, spin-polarised): 74 min on 32 vCPUs (Intel Xeon).", "Together these used 284 vCPU-hours."]}}